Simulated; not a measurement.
{"formula": "Cs2CuNbS4", "space_group": "Fddd", "property": "orbital make-up of the electronic states", "method": {"name": "r²SCAN+rVV10, with Löwdin's projections of the states", "program": "our DFT code", "known_error": "In our tests on 61 crystals, our DFT code and VASP agreed within 0.05 eV on a centre and 1 point on a share nine times in ten, but another choice of orbitals often changes a share by 10 to 60% of itself, and typically moves a centre by 0.1 eV, or by 0.3 for an early metal's d and 0.7 for a metal's p."}, "notes": ["Our DFT code projects the states on free atoms' orbitals, made orthogonal by Löwdin's method, and our own script averages over energy, so counts and shares are approximate.", "A shell's centre is the mean energy of the middle 80% of its filled states, over all its element's atoms, and its marks are the means around their 10% and 90% points. Its count includes its share of the bonds, so a formally empty shell has one too.", "Energies are from the valence-band top, and states are counted down to −12 eV, or −17 for Cs 5p, Nb 4d and S 3p. A shell may have gaps between its marks, so its centre is a mean and needn't be a level. Weight in a distant band can pull a mark far out, and the centre too.", "The shares of the highest filled and the lowest empty state are means over any states that are degenerate with them. Those within 0.3 eV can differ, since a flatter band nearby can outweigh that state.", "The rest of the states lies in shells that aren't named, such as most elements' outer s, or in no orbital, as between the atoms. Most metals' empty p shells aren't projected on, so their neighbours' counts and shares take in part of that weight.", "The empty d shell of Cs isn't projected on, so the other atoms' shares take in part of that weight.", "These states are calculated without spin–orbit coupling, which would split Cs 5p.", "The remaining notes are on the crystal's structure and ground state.", "r²SCAN+rVV10 puts Cu's and Ag's filled d levels too high, so such a compound's gap is typically 0.6 to 1.1 eV too narrow, and can close."], "structure": {"origin_choice": 2, "cell": {"a": 5.581, "b": 14.055, "c": 24.314}, "sites": [["Cs", "16g", 0.125, 0.125, 0.3008], ["Cu", "8a", 0.125, 0.125, 0.125], ["Nb", "8b", 0.125, 0.125, 0.625], ["S", "32h", 0.1212, 0.281, 0.8227]], "relaxed_in": "r²SCAN+rVV10", "starting_structure": "a calculated one from the Alexandria database"}, "values": {"filled_shells": {"Cs 5p": {"electrons_per_atom": 6.0, "centre_eV": -8.19, "lower_mark_eV": -8.4, "upper_mark_eV": -8.0}, "Cu 3d": {"electrons_per_atom": 9.6, "centre_eV": -2.03, "lower_mark_eV": -3.5, "upper_mark_eV": -0.5}, "Nb 4d": {"electrons_per_atom": 4.0, "centre_eV": null, "lower_mark_eV": null, "upper_mark_eV": -1.4}, "S 3p": {"electrons_per_atom": 4.8, "centre_eV": -2.54, "lower_mark_eV": -3.9, "upper_mark_eV": -0.6}}, "shares_within_0.3_eV_of_the_valence_band_top_percent": {"S 3p": 64, "Cu 3d": 32, "Nb 4d": 2, "the rest": 2}, "shares_within_0.3_eV_of_the_conduction_band_bottom_percent": {"Nb 4d": 59, "S 3p": 26, "Cu 3d": 1, "the rest": 14}, "shares_of_the_highest_filled_state_percent": {"S 3p": 68, "Cu 3d": 28, "Nb 4d": 2, "the rest": 2}, "shares_of_the_lowest_empty_state_percent": {"Nb 4d": 61, "S 3p": 20, "Cu 3d": 2, "the rest": 17}}, "ground_state": {"method": "r²SCAN+rVV10", "program": "our DFT code", "energy_above_hull_meV_per_atom": 0, "magnetic_order": "none"}, "notes_on_the_results": {"notes": ["Part of Nb 4d lies far down, among the s bands, which pull its lower mark down to −8.9 eV, and can pull its centre too, which comes out at −3.25 eV, so neither is given as a value.", "The highest energy at which Cs 5p holds most of the states is −8.02 eV, and the next band begins 3.00 eV above that."]}, "run_times": {"this_property": ["Our DFT code, r²SCAN+rVV10 single point with density of states (16 atoms, 5×5×5 k-mesh, 11×11×11 k-mesh for the density of states): 89 s on 16 vCPUs (Intel Xeon)."]}}